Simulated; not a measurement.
{"formula": "Pb2ZrTiO6", "space_group": "R3m", "property": "point defect", "of": {"defect": "interstitial Ru"}, "method": {"name": "DD-RSH-CAM supercell at one k-point, with the atoms relaxed from where r²SCAN left them after a search in PBEsol, and corrected for its size, with r²SCAN's changes of energy in a larger supercell of 130 atoms", "program": "VASP 6.6.1, with our DFT code for the band gap and the permittivities, and pydefect 0.10.1 for the correction", "known_error": "Only four levels of V to Ni in semiconductors were checked, which were 0.5 eV from measured ones on average and up to 1.2; those tests had no larger supercell, no relaxation in the hybrid and no 4d or 5d guest. This method failed a later check on impurities of many sorts, though it would have passed without the cases in Ge. It missed 6 of 24 measured levels, and we allowed at most a fifth. With each missed one put at a band edge, it was off by 19% of the gap on average, and a guess of mid-gap by 28%. That leaves out 82 more, which it hadn't settled or hadn't been run for. Of the 17 in hosts other than Ge it missed 3, and was off by 14%, against that guess's 25%."}, "notes": ["Charges from +4 to 0 were calculated, in a supercell of 60 atoms whose images lie 10.0 Å apart. There, at one mean-value k-point, away from Γ, VASP relaxed 42 defect structures with PBEsol, and then, with r²SCAN, the best at each charge that the defect held. A relaxation stops, often at its first step in the second functional, once it is predicted to gain under 4 meV more in the first or 8 meV in the second, and that gain is counted. One that runs out of steps may have up to 50 meV left. The size correction (after Kumagai and Oba) uses a static permittivity of 30 to 171 by axis.", "No charge more positive than +4 was calculated, though it may reach one, so a level may be missing. Each charge's spin was chosen at a k-point that splits degenerate levels, and in PBEsol unless another came close there, so a higher one may be the true one. Only its likeliest places were calculated, so a lower one may have been missed. Only the nearest neighbours are listed, so longer bonds may be left out.", "The remaining notes are on the crystal's structure and ground state.", "In a wide-gap oxide of Ti, V, Nb, Ta, Mo or W, the gap in r²SCAN is typically 0 to 15% below the measured edge of absorption, by our tests."], "caution": "Some of these results are doubtful; see the notes after them.", "values": {"host_band_gap_eV": 4.36, "stable_charges": [4, 3, 2, 1, 0], "further_charges_may_be_stable": true, "transition_levels": [{"charges": "+4/+3", "above_valence_band_eV": 1.53, "below_conduction_band_eV": 2.83}, {"charges": "+3/+2", "above_valence_band_eV": 1.68, "below_conduction_band_eV": 2.68}, {"charges": "+2/+1", "above_valence_band_eV": 2.58, "below_conduction_band_eV": 1.78}, {"charges": "+1/0", "above_valence_band_eV": 3.11, "below_conduction_band_eV": 1.24}], "capture_of_a_carrier": {"charge_before": 1, "captures": "hole", "zero_phonon_line_eV": 2.58, "relaxation_energy_eV": 0.65, "mean_phonon_energy_meV": 50, "huang_rhys_factor": 13.0, "classical_barrier_to_nonradiative_capture_eV": 1.42, "emission_peak_if_radiative_eV": 1.93, "emission_width_at_300_K_eV": 0.49}}, "structure": {"cell": {"a": 5.735, "c": 14.245}, "sites": [["Pb", "3a", 0, 0, 0], ["Pb", "3a", 0, 0, 0.4975], ["Zr", "3a", 0, 0, 0.7296], ["Ti", "3a", 0, 0, 0.2297], ["O", "9b", 0.1667, 0.8333, 0.2936], ["O", "9b", 0.1768, 0.8232, 0.7987]], "relaxed_in": "r²SCAN", "starting_structure": "a calculated one from the Materials Project"}, "ground_state": {"method": "r²SCAN", "program": "our DFT code", "energy_above_hull_meV_per_atom": 31, "magnetic_order": "none"}, "notes_on_the_results": {"notes": ["VASP then relaxed the perfect cell and five of the defect's structures in DD-RSH-CAM, on the same lattice. The perfect cell's atoms moved by up to 0.05 Å, which gained 0.11 eV, and the defect's structures were given the same moves beforehand. The valence-band top is the perfect cell's highest level, moved by r²SCAN's step from its k-point to the true top. The gap of 4.36 eV is DD-RSH-CAM's by our DFT code on r²SCAN's structure, less the 0.01 eV by which relaxing narrowed it at the cell's k-point. These values leave out spin–orbit coupling, which narrows the ground state's gap by 0.04 eV. DD-RSH-CAM's share of exact exchange falls from 100% at short range to 16% at long range, which is the inverse of the crystal's electronic permittivity, and is half way between at 0.3 Å. Where a band edge is made of d levels whose shell isn't full, DD-RSH-CAM's gap can be far too wide: by 1 to 3 eV in the monoxides from MnO to NiO (Liu et al., 2020, J. Phys.: Condens. Matter 32, 015502). In our tests it is 0.7 eV too wide in TiO₂, whose shell is empty, and in LiCoO₂, whose cobalt has no moment, it is 6.5 eV where HSE06 gives 4.2.", "With r²SCAN, VASP also relaxed the states that are stable or nearly so in a larger supercell, of 130 atoms whose images lie 12.8 Å apart, and corrected them likewise. That changed their energies by −0.03 eV at +4, +0.19 eV at +3, +0.18 eV at +2, +0.13 eV at +1 and +0.09 eV at 0. DD-RSH-CAM wasn't run in that cell, and its energies at those charges are given the same changes. A still larger cell might move a level by up to as much again, either way.", "As the Fermi level rises through the gap, the defect's charge goes from +4 to +3, then +2, then +1, then 0. (+4/+3) lies 1.53 eV above the valence-band top and 2.83 eV below the conduction-band bottom. (+3/+2) lies 1.68 eV above the valence-band top and 2.68 eV below the conduction-band bottom. (+2/+1) lies 2.58 eV above the valence-band top and 1.78 eV below the conduction-band bottom. (+1/0) lies 3.11 eV above the valence-band top and 1.24 eV below the conduction-band bottom. No negative state was found to be stable in the gap.", "Counting from the valence-band top, the study from r²SCAN's energies, in HSE06's gap of 3.9 eV, has (+4/+2) at 1.44 eV; (+2/+1) at 2.11 eV; (+1/0) at 2.50 eV. That puts (+4/+2) 2.44 eV, (+2/+1) 1.77 eV and (+1/0) 1.39 eV below HSE06's conduction-band bottom.", "At a charge of +2, it has 4 O at 2.11 Å, and one Pb atom has moved 0.7 Å away from it. At a charge of +1, with one unpaired electron and 62% of the atoms' spin on one Ru, it has 4 O at 2.12 Å, and one Pb atom has moved 0.8 Å away from it. At a charge of +3, with one unpaired electron and 80% of the atoms' spin on one Ru, it has 4 O at 2.03 Å, and one Pb atom has moved 0.7 Å away from it. At a charge of 0, it has 4 O at 2.13 Å, and one Pb atom has moved 0.8 Å away from it. At a charge of +4, with two unpaired electrons and 72% of the atoms' spin on one Ru, it has 4 O at 1.88 to 2.03 Å, and one Pb atom has moved 1.0 Å away from it.", "The defect's own relaxation in DD-RSH-CAM gained 0.13 eV at +4, 0.25 eV at +3, 0.10 eV at +2, 0.07 eV at +1 and 0.07 eV at 0.", "At a charge of +1 the defect can capture a hole from the valence-band top, which frees 2.58 eV. The atoms then move, by 4.1 amu^½ Å in mass-weighted distance, and give 0.65 eV to phonons, so the emission peaks at 1.93 eV. Of that relaxation, 0.31 eV is the correction for the cell's size, mostly for the ions' polarisation beyond it. The motion and its forces are only those within the cell. By the forces that set off that motion, the phonons' mean energy is 50 meV, and so the Huang–Rhys factor is 13. That makes the band 0.43 eV wide at half its height in the cold, and 0.49 eV at 300 K. The two states' parabolas cross 1.4 eV up, which is the classical barrier to capture without light. Any error in DD-RSH-CAM's gap passes into these energies. Stiff modes rule the phonons' mean energy, so the Huang–Rhys factor is a lower bound. This isn't the light of a transition within Ru's own d or f shells, which wasn't calculated. This hybrid's light wasn't checked against measurement.", "At a charge of +4 and 0 at least one starting structure didn't settle, or rearranged the whole cell, and is left out. Where Ru has a partly filled d or f shell, its levels are less sure, since its starting structures and spins come from semilocal functionals, and a hybrid too can misplace such a shell. No run was made at a negative charge, since the search stops where PBEsol shows no level of the defect's own for more electrons, so such a state isn't ruled out.", "In r²SCAN another spin lay about as low at a charge of +4. The hybrid may not have been run with that spin, so such a charge may be more stable than it seems here.", "The charge +3 is stable by only 0.07 eV, which is within this method's error, so it may not be stable at all.", "The functionals r²SCAN, HSE06 and DD-RSH-CAM agree that this defect can turn positive (a donor level), but not on its charges: in r²SCAN and HSE06 it is stable at a charge of +4, +2, +1 and 0; in DD-RSH-CAM at +4, +3, +2, +1 and 0. A level counts here however deep it is, and needn't dope the crystal. Further charges may be stable in each. Of the levels that can be compared, (+1/0) differs most: r²SCAN, HSE06 and DD-RSH-CAM put it 64%, 68% and 71% of the way up their gaps, and differ by 7% of the gap. These results aren't independent: each hybrid starts from r²SCAN's structures and spins and tries no other charge, and r²SCAN takes HSE06's band edges.", "Across a series of dopants between the atoms in this crystal, r²SCAN, HSE06 and DD-RSH-CAM only partly agree on the trend of the levels that all three give as values. Among 6 dopants, 13 pairs of those levels have the same charges and lie at least 5% of the gap apart in some functional, and all three put 9 of these pairs in the same order. That leaves out any level that one of them doesn't settle, on which they may agree less. On whether a dopant can turn positive, negative, both or neither anywhere in the gap, they agree for 5 of the 5 whose stable charges all three give.", "The remaining notes are on the crystal's structure and ground state.", "Another structure of this formula, one from the Materials Project in space group P4mm, lies 10 meV per atom below the crystal."]}, "run_times": {"this_property": ["Our DFT code, r²SCAN DFPT permittivity and Born charges with their ground state (10 atoms, 4×4×4 k-mesh, further k-points of its own for the field's response): 16 s on 4 vCPUs (AMD EPYC).", "Our DFT code, RPA@r²SCAN dielectric matrix at one q-point with its ground state (10 atoms, 4 k-points, 1,214 empty bands, 150 eV screening cutoff): 10 s on 16 vCPUs (AMD EPYC).", "Our DFT code, DD-RSH-CAM single point (10 atoms, 50 k-points): 21 s on 16 vCPUs (AMD EPYC).", "Our DFT code, DD-RSH-CAM's screened stand-in single point with band energies (10 atoms, 50 k-points, bands at 3 k-points): 44 s on 16 vCPUs (AMD EPYC).", "Our DFT code, r²SCAN single point (10 atoms, 4×4×4 k-mesh): 6 s on 4 vCPUs (AMD EPYC).", "Our DFT code, HSE06 single point with band energies (10 atoms, 50 k-points, bands at 3 k-points): 34 s on 16 vCPUs (AMD EPYC).", "Our DFT code, r²SCAN single point with band energies (10 atoms, 5×5×5 k-mesh, bands at 4 k-points): 7 s on 4 vCPUs (AMD EPYC).", "Our DFT code, r²SCAN DFPT Γ-point phonons, permittivity and Born charges with their ground state (10 atoms, 4×4×4 k-mesh, further k-points of its own for the field's response): 17 s on 16 vCPUs (AMD EPYC).", "Our DFT code, r²SCAN DFPT Γ-point phonons with their ground state (10 atoms, 320 k-points): 36 s on 16 vCPUs (AMD EPYC).", "pydefect, finite-size charge corrections, 47 runs: 2 to 4 s each on 4 vCPUs, summing to 1.8 min.", "Its runs, timed or not, include those on the perfect crystal, and the semilocal search for the defect's structures."]}}